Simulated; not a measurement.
{"molecule": "PtBr2(CO)", "what": "How dibromo(carbonyl)platinum ionises, takes up an electron and breaks into ions, in the gas", "formula": "CBr2OPt", "ligands": {"CO": "carbonyl"}, "about": "Each species is calculated as one molecule in vacuum, in its lowest form found. Molecules are chosen to fill series, and some have never been made.", "series": ["The ions of MBr2(CO), in the gas", "The ions of PtBrₙ(CO), in the gas", "The ions of PtBr2(CO)ₙ, in the gas", "Ions by the loss of Br from MBr2(CO), in the gas", "Ions by the loss of Br from PtBr2(CO)ₙ, in the gas", "Ions by the loss of CO from MBr2(CO), in the gas", "Ions by the loss of CO from PtBrₙ(CO), in the gas"], "method": {"program": "PySCF 2.15.1, with density fitting. Our own code converges most of its orbitals, by direct minimisation, moves the atoms, and does some of its sums in a faster order.", "structures": "Relaxed in ωB97X-D3(BJ) and def2-TZVP (def2-SVP on C and H past 12 atoms), with core potentials beyond Kr, and with diffuse s and p functions for an anion. Differences of its forces gave the harmonic vibrations. Hirshfeld's charges and spins rest on spherical, spin-restricted Hartree–Fock atoms in their ground configurations, with fractional fillings.", "search": "A neutral's shapes, conformers and spins were searched with the learned potential OrbMol-v2, and then with DFT. Each ion was relaxed in its likely spins, first in def2-SVP, from the neutral's structure, from forms that the potential proposed and, with up to 8 atoms, from stretched and bent ones. It's the lowest form that any start reached, even if its bonds changed. Other isomers weren't searched for, and may lie lower.", "energies": "Differences of single points on those structures, with all electrons and scalar relativity (X2C), in x2c-TZVPPall with diffuse s, p and d functions (on H, x2c-TZVPall with a diffuse s). Each electronic state is the lowest found in ωB97X-D3(BJ), and the other methods start from it. Open shells are unrestricted, and so is a singlet where that was found to lower it. The main method is ωB97M-V, whose VV10 term is added after convergence, and B2GP-PLYP is a double hybrid. Each species has the spin that is lowest in ωB97M-V, unless all three other functionals put another lower. PBE0, and r²SCAN more so, tend to spread a hole or an extra electron too widely, which makes such ions too stable. An anion counts only if it holds its electron, in ωB97M-V and at its own structure, since the energy of one that doesn't depends on the basis.", "CCSD(T)": "On BHandHLYP's determinant of the same state, in x2c-QZVPPall with diffuse s to f functions (on H, x2c-TZVPPall with diffuse s and p). The empty orbitals are cut to the natural ones with fillings over about 10⁻⁴, and MP2 adds the rest. The valence is correlated, with the outer core of groups 1 to 12 and the filled d shell of groups 13 and 14. It isn't extrapolated to a complete basis.", "shared_terms": "Every method's value includes the same spin–orbit shift, from two-component X2C with Boettger's screening, in a split-valence basis, with 30% exact and 70% non-collinear Slater exchange, whose spin part is scaled where a transition metal's spin would otherwise change. In tests that scaling itself lowered a state by up to 0.14 eV (2% of an ionisation energy), and which states had it isn't recorded. The shift can also miss much of a degenerate level's lowering, which matters most in small radicals of heavy metals. Adiabatic values and thresholds are for 0 K, with the same unscaled zero-point energies. Vertical ones have none. An affinity is positive where the anion lies below the neutral.", "neutrals_whose_search_was_refined_in_PBE0-D3(BJ)_in_dft": ["PtBr2", "CO"]}, "checks_against_measurements": ["On 24 measured vertical ionisation energies of transition metals' compounds (d⁰ and d¹⁰ halides and oxides, metallocenes and two carbonyls), ωB97M-V is off by a mean of 0.22 eV (2.3%), which passes the limit of 5% that was set beforehand, as do its trends. It had no case like this one, so this counts as unchecked.", "On 23 measured adiabatic ionisation energies of transition metals' compounds (small oxides, carbonyls, Cp compounds and three monofluorides), ωB97M-V is off by a mean of 0.22 eV (2.9%), which passes the limit of 5% that was set beforehand, as do its trends. It had no case like this one, so this counts as unchecked.", "On 36 measured adiabatic electron affinities of transition metals' compounds (mostly oxides and carbonyls, with only two halides), ωB97M-V is off by a mean of 0.20 eV (9.8%), which passes the limit of 12% that was set beforehand, as do its trends. It had no case like this one, so this counts as unchecked.", "On 14 measured vertical detachment energies (two thirds of them of metal halides' closed-shell anions), ωB97M-V is off by a mean of 0.13 eV (2.7%), but that is too few to judge. It gave no value for 1 more. Its mean signed error is -2.0%, and its largest is 0.22 eV. Its differences between related molecules are 17% off, and 5 of the 5 that are clearly not zero have the right sign. The other methods' mean errors are PBE0-D3(BJ) 11.1% on 14, r²SCAN-D4 15.0% on 14, B2GP-PLYP-D3(BJ) 5.4% on 14, CCSD(T) 1.2% on 14.", "On 16 measured thresholds of dissociative ionisation (of halomethanes, three hydrides and three carbonyls), ωB97M-V is off by a mean of 0.25 eV (2.1%), which passes the limit of 3% that was set beforehand, as do its trends. It had no case like this one, so this counts as unchecked.", "Vertical affinities and the other thresholds have no check of their own."], "check_of_the_search": "120 of these molecules, of up to 25 atoms, were drawn at random and calculated again from other starts, with twice the search. Of 63 main-group ones, 59 kept their ionisation energies and adiabatic affinity within 0.05 eV (about 0.5% of an ionisation energy), and in 1 a value changed by over 0.2 eV or only one search found the ion. Of 57 with a transition metal, 54 kept their ionisation energies and adiabatic affinity within 0.05 eV (about 0.5% of an ionisation energy), and in none a value changed by over 0.2 eV or only one search found the ion.", "check_in_a_second_code": "Psi4 1.11 repeated ωB97M-V's single points for 56 small molecules drawn at random, from its own first guess and with no search for the electronic state. Of 99 adiabatic ionisation energies and affinities, 88 agree within 0.02 eV (about 0.2% of an ionisation energy, or 1% of an affinity), and 9 differ by over 0.1 eV. In 8 of those Psi4's total energies are the higher, as they would be if it stopped in a higher state. The median difference is 0.3 meV. ", "doubts": ["Some of these results are doubtful; see the notes after them."], "ionisation": {"vertical_ionisation_energy": {"eV": {"ωB97M-V": 9.62, "PBE0-D3(BJ)": 9.32, "r²SCAN-D4": 9.12, "B2GP-PLYP-D3(BJ)": 9.34, "CCSD(T)": 9.48}, "agreement": "They agree on its sign, and span 0.50 eV (5% of ωB97M-V's).", "of_which_eV": {"spin–orbit": -0.14}}, "adiabatic_ionisation_energy": {"eV": {"ωB97M-V": 9.49, "PBE0-D3(BJ)": 9.26, "r²SCAN-D4": 9.12, "B2GP-PLYP-D3(BJ)": 9.3, "CCSD(T)": 9.42}, "agreement": "They agree on its sign, and span 0.37 eV (4% of ωB97M-V's).", "of_which_eV": {"zero-point": 0.0, "spin–orbit": -0.15}}, "the_ion's_relaxation_from_the_neutral's_structure_in_ωB97M-V_eV": -0.12, "the_orbital_that_is_emptied_in_ωB97M-V": {"percent_on": {"Br 4p": 70, "Pt 5d": 30}, "rms_radius_Å": 2.3, "without_that_electron_it_is_a": "doublet"}}, "attachment": {"vertical_electron_affinity": {"eV": {"ωB97M-V": 2.63, "PBE0-D3(BJ)": 2.56, "r²SCAN-D4": 2.5, "B2GP-PLYP-D3(BJ)": 2.57, "CCSD(T)": 2.58}, "agreement": "They agree on its sign, and span 0.13 eV (5% of ωB97M-V's).", "of_which_eV": {"spin–orbit": -0.01}}, "adiabatic_electron_affinity": {"eV": {"ωB97M-V": 3.23, "PBE0-D3(BJ)": 3.16, "r²SCAN-D4": 3.19, "B2GP-PLYP-D3(BJ)": 3.21, "CCSD(T)": 3.22}, "agreement": "They agree on its sign, and span 0.07 eV (2% of ωB97M-V's).", "of_which_eV": {"zero-point": 0.02, "spin–orbit": -0.01}}, "anion's_vertical_detachment_energy": {"eV": {"ωB97M-V": 3.69, "PBE0-D3(BJ)": 3.6, "r²SCAN-D4": 3.57, "B2GP-PLYP-D3(BJ)": 3.59, "CCSD(T)": 3.6}, "agreement": "They agree on its sign, and span 0.12 eV (3% of ωB97M-V's).", "of_which_eV": {"spin–orbit": -0.02}}, "the_ion's_relaxation_from_the_neutral's_structure_in_ωB97M-V_eV": -0.59, "the_extra_electron's_orbital_in_the_relaxed_anion_in_ωB97M-V": {"percent_on": {"Br 4p": 40, "Pt 5d": 37, "Pt 6s": 10}, "rms_radius_Å": 2.1, "without_that_electron_it_is_a": "singlet"}}, "breaking": {"a_threshold_is": "The least energy that an electron has to bring, for two parts at rest in their lowest forms. An ion can appear later than that, since no barrier or rate of breaking is calculated, and attachment happens only at the molecule's resonances, which aren't calculated either. A negative threshold means that the step gives out energy. To break a bond into neutrals or an ion pair, an electron usually has to excite the molecule first, which can take several eV more than the energy given. Only the breaks that are listed were calculated, and another, such as one within a ligand or the loss of H2 or HX, may need less.", "breaks": [{"parts": [{"species": "PtBr(CO)", "name": "bromo(carbonyl)platinum", "spins": {"PtBr(CO)": "doublet", "PtBr(CO)⁺": "singlet", "PtBr(CO)⁻": "singlet"}, "in_ωB97M-V_eV": {"adiabatic ionisation energy": 9.68, "adiabatic electron affinity": 3.34}}, {"species": "Br", "name": "bromine atom", "spins": {"Br": "doublet", "Br⁺": "triplet", "Br⁻": "singlet"}, "in_ωB97M-V_eV": {"adiabatic ionisation energy": 11.71, "adiabatic electron affinity": 3.23}}], "thresholds": [{"bond dissociation energy at 0 K": "PtBr2(CO) → PtBr(CO) + Br", "eV": {"ωB97M-V": 1.92, "PBE0-D3(BJ)": 2.21, "r²SCAN-D4": 2.47, "B2GP-PLYP-D3(BJ)": 2.24, "CCSD(T)": 2.19}, "agreement": "They agree on its sign, and span 0.55 eV (29% of ωB97M-V's).", "of_which_eV": {"zero-point": -0.03, "spin–orbit": -0.41}}, {"dissociative ionisation": "e⁻ + PtBr2(CO) → PtBr(CO)⁺ + Br + 2 e⁻", "eV": {"ωB97M-V": 11.6, "PBE0-D3(BJ)": 11.84, "r²SCAN-D4": 12.02, "B2GP-PLYP-D3(BJ)": 11.78, "CCSD(T)": 11.69}, "agreement": "They agree on its sign, and span 0.42 eV (4% of ωB97M-V's).", "of_which_eV": {"zero-point": -0.03, "spin–orbit": -0.14}, "dissociation_energy_of_PtBr2(CO)⁺_into_these_in_ωB97M-V_eV": 2.11}, {"dissociative ionisation": "e⁻ + PtBr2(CO) → PtBr(CO) + Br⁺ + 2 e⁻", "eV": {"ωB97M-V": 13.63, "PBE0-D3(BJ)": 13.96, "r²SCAN-D4": 14.28, "B2GP-PLYP-D3(BJ)": 13.91, "CCSD(T)": 13.86}, "agreement": "They agree on its sign, and span 0.65 eV (5% of ωB97M-V's).", "of_which_eV": {"zero-point": -0.03, "spin–orbit": -0.46}, "dissociation_energy_of_PtBr2(CO)⁺_into_these_in_ωB97M-V_eV": 4.14}, {"dissociative attachment": "e⁻ + PtBr2(CO) → PtBr(CO)⁻ + Br", "eV": {"ωB97M-V": -1.43, "PBE0-D3(BJ)": -1.29, "r²SCAN-D4": -1.24, "B2GP-PLYP-D3(BJ)": -1.59, "CCSD(T)": -1.58}, "agreement": "They agree on its sign, and span 0.35 eV (24% of ωB97M-V's).", "of_which_eV": {"zero-point": -0.03, "spin–orbit": -0.09}, "dissociation_energy_of_PtBr2(CO)⁻_into_these_in_ωB97M-V_eV": 1.81}, {"dissociative attachment": "e⁻ + PtBr2(CO) → PtBr(CO) + Br⁻", "eV": {"ωB97M-V": -1.31, "PBE0-D3(BJ)": -1.05, "r²SCAN-D4": -0.86, "B2GP-PLYP-D3(BJ)": -0.99, "CCSD(T)": -1.07}, "agreement": "They agree on its sign, and span 0.45 eV (34% of ωB97M-V's).", "of_which_eV": {"zero-point": -0.03, "spin–orbit": -0.25}, "dissociation_energy_of_PtBr2(CO)⁻_into_these_in_ωB97M-V_eV": 1.92}, {"ion pair": "e⁻ + PtBr2(CO) → PtBr(CO)⁺ + Br⁻ + e⁻", "eV": {"ωB97M-V": 8.37, "PBE0-D3(BJ)": 8.57, "r²SCAN-D4": 8.69, "B2GP-PLYP-D3(BJ)": 8.55, "CCSD(T)": 8.43}, "agreement": "They agree on its sign, and span 0.32 eV (4% of ωB97M-V's).", "of_which_eV": {"zero-point": -0.03, "spin–orbit": 0.01}}]}, {"parts": [{"species": "PtBr2", "name": "platinum dibromide", "spins": {"PtBr2": "triplet", "PtBr2⁺": "doublet", "PtBr2⁻": "doublet"}, "in_ωB97M-V_eV": {"adiabatic ionisation energy": 10.1, "adiabatic electron affinity": 3.68}}, {"species": "CO", "name": "carbon monoxide", "spins": {"CO": "singlet", "CO⁺": "doublet"}, "in_ωB97M-V_eV": {"adiabatic ionisation energy": 14.21}, "notes": ["No form of CO⁻ was found that holds its electron and lies less than 1 eV above CO, in ωB97X-D3(BJ) and without zero-point energy."]}], "thresholds": [{"bond dissociation energy at 0 K": "PtBr2(CO) → PtBr2 + CO", "eV": {"ωB97M-V": 1.54, "PBE0-D3(BJ)": 1.78, "r²SCAN-D4": 1.81, "B2GP-PLYP-D3(BJ)": 1.87, "CCSD(T)": 1.61}, "agreement": "They agree on its sign, and span 0.33 eV (21% of ωB97M-V's).", "of_which_eV": {"zero-point": -0.1, "spin–orbit": -0.23}}, {"dissociative ionisation": "e⁻ + PtBr2(CO) → PtBr2⁺ + CO + 2 e⁻", "eV": {"ωB97M-V": 11.64, "PBE0-D3(BJ)": 11.8, "r²SCAN-D4": 11.84, "B2GP-PLYP-D3(BJ)": 11.75, "CCSD(T)": 11.66}, "agreement": "They agree on its sign, and span 0.20 eV (2% of ωB97M-V's).", "of_which_eV": {"zero-point": -0.1, "spin–orbit": -0.22}, "dissociation_energy_of_PtBr2(CO)⁺_into_these_in_ωB97M-V_eV": 2.15}, {"dissociative ionisation": "e⁻ + PtBr2(CO) → PtBr2 + CO⁺ + 2 e⁻", "eV": {"ωB97M-V": 15.75, "PBE0-D3(BJ)": 15.75, "r²SCAN-D4": 15.64, "B2GP-PLYP-D3(BJ)": 15.9, "CCSD(T)": 15.61}, "agreement": "They agree on its sign, and span 0.29 eV (2% of ωB97M-V's).", "of_which_eV": {"zero-point": -0.09, "spin–orbit": -0.23}, "dissociation_energy_of_PtBr2(CO)⁺_into_these_in_ωB97M-V_eV": 6.26}, {"dissociative attachment": "e⁻ + PtBr2(CO) → PtBr2⁻ + CO", "eV": {"ωB97M-V": -2.14, "PBE0-D3(BJ)": -1.64, "r²SCAN-D4": -1.43, "B2GP-PLYP-D3(BJ)": -1.7, "CCSD(T)": -2.01}, "agreement": "They agree on its sign, and span 0.71 eV (33% of ωB97M-V's).", "of_which_eV": {"zero-point": -0.1, "spin–orbit": -0.28}, "dissociation_energy_of_PtBr2(CO)⁻_into_these_in_ωB97M-V_eV": 1.1}, {"ion pair": "e⁻ + PtBr2(CO) → PtBr2⁻ + CO⁺ + e⁻", "eV": {"ωB97M-V": 12.08, "PBE0-D3(BJ)": 12.33, "r²SCAN-D4": 12.41, "B2GP-PLYP-D3(BJ)": 12.32, "CCSD(T)": 11.99}, "agreement": "They agree on its sign, and span 0.42 eV (3% of ωB97M-V's).", "of_which_eV": {"zero-point": -0.1, "spin–orbit": -0.28}}]}], "notes": ["In ωB97M-V the lowest dissociative ionisation here is e⁻ + PtBr2(CO) → PtBr(CO)⁺ + Br + 2 e⁻, at 11.60 eV. Another is lower in PBE0-D3(BJ), r²SCAN-D4, B2GP-PLYP-D3(BJ) and CCSD(T).", "In ωB97M-V the lowest dissociative attachment here is e⁻ + PtBr2(CO) → PtBr2⁻ + CO, at -2.14 eV. It's the lowest in the other methods too."]}, "structures": [{"species": "PtBr2(CO)", "spin": "singlet", "spins_relaxed": ["singlet", "triplet"], "starts_relaxed": {"by the learned potential": 38, "by DFT": 11}, "in_ωB97X-D3(BJ)": {"parts": [{"part": "Pt", "count": 1, "Hirshfeld_charge_e": 0.37}, {"part": "Br", "count": 2, "distances_Å": {"Pt–Br": 2.378}, "Hirshfeld_charge_e": -0.23}, {"part": "CO", "count": 1, "distances_Å": {"Pt–C": 1.788}, "Hirshfeld_charge_e": 0.1}], "angles_degrees": {"Br–Pt–Br": [166], "Br–Pt–C": [97]}, "zero_point_energy_eV": 0.276, "harmonic_wavenumbers_cm⁻¹": "44 72 84 245 290 449 452 577 2241", "atoms_Å": "Pt 0.000 0.000 0.000; Br -0.351 1.102 -2.077; Br 0.895 -0.912 2.005; C -1.674 -0.589 0.220; O -2.732 -0.962 0.359"}}, {"species": "PtBr2(CO)⁺", "spin": "doublet", "⟨S²⟩_in_ωB97M-V": 0.76, "spins_relaxed": ["doublet", "quartet"], "starts_relaxed": {"by the learned potential": 22, "by DFT": 8}, "in_ωB97X-D3(BJ)": {"parts": [{"part": "Pt", "count": 1, "Hirshfeld_charge_e": 0.54, "Hirshfeld_spin": 0.34}, {"part": "Br", "count": 2, "distances_Å": {"Pt–Br": 2.313}, "Hirshfeld_charge_e": 0.1, "Hirshfeld_spin": 0.34}, {"part": "CO", "count": 1, "distances_Å": {"Pt–C": 1.834}, "Hirshfeld_charge_e": 0.26, "Hirshfeld_spin": -0.01}], "angles_degrees": {"Br–Pt–Br": [169], "Br–Pt–C": [95, 96]}, "zero_point_energy_eV": 0.28, "harmonic_wavenumbers_cm⁻¹": "61 62 85 271 325 421 434 528 2325", "atoms_Å": "Pt 0.000 0.000 0.000; Br -0.419 1.069 -2.008; Br 0.816 -0.899 1.970; C -1.678 -0.719 0.172; O -2.701 -1.159 0.277"}}, {"species": "PtBr2(CO)⁻", "spin": "doublet", "⟨S²⟩_in_ωB97M-V": 0.76, "starts_relaxed": {"by the learned potential": 17, "by DFT": 8}, "in_ωB97X-D3(BJ)": {"parts": [{"part": "Pt", "count": 1, "Hirshfeld_charge_e": 0.06, "Hirshfeld_spin": 0.63}, {"part": "Br", "count": 1, "distances_Å": {"Pt–Br": 2.538}, "Hirshfeld_charge_e": -0.44, "Hirshfeld_spin": 0.24}, {"part": "Br", "count": 1, "distances_Å": {"Pt–Br": 2.445}, "Hirshfeld_charge_e": -0.45, "Hirshfeld_spin": 0.07}, {"part": "CO", "count": 1, "distances_Å": {"Pt–C": 1.832}, "Hirshfeld_charge_e": -0.17, "Hirshfeld_spin": 0.06}], "angles_degrees": {"Br–Pt–Br": [104], "Br–Pt–C": [93, 163]}, "zero_point_energy_eV": 0.259, "harmonic_wavenumbers_cm⁻¹": "54 70 74 190 223 464 483 526 2096", "atoms_Å": "Pt 0.000 0.000 0.000; Br 0.215 1.761 -1.816; Br 2.200 0.007 1.067; C -1.738 -0.378 -0.436; O -2.827 -0.597 -0.726"}}], "notes_on_the_results": {"doubts": ["The spin–orbit shift, which is only rough for a transition metal's ions, is 0.46 eV for e⁻ + PtBr2(CO) → PtBr(CO) + Br⁺ + 2 e⁻ (and over 0.3 eV for 1 more threshold).", "The methods disagree on the spin of PtBr2⁺: the quartet is lower in PBE0-D3(BJ) and r²SCAN-D4, by up to 0.10 eV. The relaxed PtBr2⁺ is taken as the doublet in every method."]}, "run_times": ["search over shapes, conformers and spins, with the learned potential OrbMol-v2, 2 runs (4 to 5 atoms): 16 to 22 s each on 4 vCPUs (AMD EPYC).", "ωB97X-D3(BJ) relaxations of a neutral species, with its vibrations, and its single points in four functionals and with spin–orbit coupling, and its ions at that structure, its Hartree–Fock orbitals and its dipole in small fields, in PySCF (5 atoms): 1,354 s on 8 vCPUs (Intel Xeon).", "CCSD(T) in a quadruple-zeta basis, in PySCF, 12 runs (4 to 5 atoms): 149 to 1,921 s each on 16 vCPUs (AMD EPYC, Intel Xeon).", "search over the ions' shapes, conformers and spins, with the learned potential OrbMol-v2, 3 runs (3 to 5 atoms): 24 to 35 s each on 4 vCPUs (AMD EPYC, Intel Xeon).", "ωB97X-D3(BJ) relaxations of a cation, with its vibrations, and its single points in four functionals and with spin–orbit coupling, in PySCF (5 atoms): 965 s on 8 vCPUs (AMD EPYC).", "ωB97X-D3(BJ) relaxations of an anion, with its vibrations, and its single points in four functionals and with spin–orbit coupling, in PySCF (5 atoms): 1,025 s on 8 vCPUs (AMD EPYC).", "ωB97X-D3(BJ) relaxations of a neutral species, with its vibrations, and its single points in four functionals and with spin–orbit coupling, and its ions at that structure, its Hartree–Fock orbitals and its dipole in small fields, in PySCF, 4 runs (1 to 4 atoms): 18 to 1,282 s each on 4 vCPUs (AMD EPYC, Intel Xeon).", "ωB97X-D3(BJ) relaxations of a cation, with its vibrations, and its single points in four functionals and with spin–orbit coupling, in PySCF, 4 runs (1 to 4 atoms): 17 to 1,213 s each on 4 vCPUs (AMD EPYC).", "ωB97X-D3(BJ) relaxations of an anion, with its vibrations, and its single points in four functionals and with spin–orbit coupling, in PySCF, 3 runs (1 to 4 atoms): 22 to 1,094 s each on 4 vCPUs (AMD EPYC).", "CCSD(T) in a quadruple-zeta basis, in PySCF, 5 runs (1 to 2 atoms): 7 to 16 s each on 4 vCPUs (AMD EPYC).", "CCSD(T) in a quadruple-zeta basis, in PySCF, 6 runs (3 atoms): 317 to 694 s each on 8 vCPUs (AMD EPYC).", "ωB97X-D3(BJ) relaxations of an anion, in PySCF (2 atoms): 14 s on 4 vCPUs (AMD EPYC).", "a repeat of a neutral's Hartree–Fock orbitals, in PySCF (5 atoms): 13 s on 16 vCPUs (AMD EPYC)."]}